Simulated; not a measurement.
{"formula": "TiNi2Pd3", "space_group": "Cmmm", "property": "optical response and colour of a metal", "method": {"name": "r²SCAN", "program": "dft", "known_error": "In our tests on 21 metals, its reflectance near 633 nm missed the measured one by 4 percentage points in the median, but by 19 to 28 in copper, TiN and AuAl₂, and in an earlier test by 38 in VN."}, "notes": ["The spectrum is that of independent particles, without local fields or spin–orbit coupling. The free electrons' damping isn't calculated, but taken as 0.1 eV. The transitions between bands are smeared by 0.1 eV, and their lifetimes, which would smooth peaks and dips, are left out.", "A reflectance is a flat surface's at normal incidence, and the colour is that of its mirror reflection in daylight. They and ε are means over polarisations. The film is free-standing and has that mean ε, and the sunlight is AM1.5G. The sphere is far smaller than the wavelength, and a value for a range is a mean over photon energy.", "These are the figures of the magnetic order that is given, and can change much with that order. The plasma energy and colour can be far off if the moments are false.", "The lowest plasmon is taken as the first energy at which ε₁ rises through zero with an ε₂ under 2, or under 5 if that zero is sharp. The strongest peak of energy loss can lie far higher. Over 8 eV ε₁ often grazes zero, so the plasmon can be many eV wide, and another zero could have counted. Its energy hasn't been tested against measurement.", "The remaining notes are on the crystal's structure and ground state.", "r²SCAN can give a metal moments that are too large, or that the real one lacks, and can choose the wrong order."], "caution": "The crystal's structure or ground state is in some doubt; see the notes after the results.", "values": {"unscreened_plasma_energy_of_free_electrons_eV": 3.94, "least_unscreened_plasma_energy_over_polarisations_eV": 3.16, "polarisation_of_plasmon_and_onset": "along c", "lowest_plasmon_eV": 10.2, "interband_onset_eV": null, "reflectance_percent": {"450 nm": 65, "550 nm": 65, "633 nm": 63, "650 nm": 63}, "permittivity_at_633_nm": {"ε1": -1.9, "ε2": 35}, "interband_ε2": {"0.5 eV": 66, "0.75 eV": 45, "1 eV": 43, "1.25 eV": 41, "1.5 eV": 41, "2 eV": 34, "3 eV": 17, "5 eV": 6.4}, "plasmonic_quality_−ε1/ε2_at_633_nm": 0.06, "colour_CIELAB": {"L*": 84, "a*": -1, "b*": 0, "C*": 1}, "sunlight_absorbed_by_an_opaque_piece_percent": 36, "daylight_through_a_10_nm_film_percent": 12, "width_of_hyperbolic_range_eV": 0.0, "absorption_of_a_small_sphere_in_water_um2_per_um3": {"400 to 700 nm": 10, "700 to 1350 nm": 3.4}, "mean_interband_ε2_from_800_to_2500_nm": 45}, "structure": {"cell": {"a": 3.839, "b": 11.417, "c": 3.682}, "sites": [["Ti", "2a", 0, 0, 0], ["Ni", "4i", 0, 0.3368, 0], ["Pd", "2c", 0.5, 0, 0.5], ["Pd", "4j", 0, 0.1687, 0.5]], "relaxed_in": "r²SCAN", "starting_structure": "a calculated one from the Alexandria database"}, "ground_state": {"method": "r²SCAN", "program": "dft", "energy_above_hull_meV_per_atom": 95, "magnetic_order": "ferromagnetic", "kind_of_order_is_decided_in_this_method": false}, "notes_on_the_results": {"notes": ["The free electrons' plasma energy is 3.94 eV (4.1 along a, 3.2 along b and 4.4 along c). The plasmon is given for light polarised along c, where the crystal conducts best. That polarisation's ε₁ first rises through zero at 0.89 eV, but with an ε₂ of 39 that is too damped to count as a plasmon. The lowest zero that is sharp, or has little loss, is the plasmon at 10.20 eV.", "For light polarised along c, the ε₂ of the transitions between bands is already over 1 at 0.3 eV, the lowest energy that is looked at, so no onset is given. A clear window, in which it stays under 1 just above the plasmon, is looked for only where the plasmon lies under 5 eV.", "At 633 nm, by axis, ε is −2.0 + 33i along a, −5.3 + 40i along b and 1.5 + 33i along c. Depending on the polarisation, it reflects 62% along a, 66% along b and 61% along c, a contrast of 6 points by the unrounded values.", "The absorption of a small sphere of it in water has no strong, clear peak between 0.5 and 5 eV, but rises to 84 μm² per μm³ by 5 eV. The sphere's plasmon needs ε₁ near −3.5 and a small ε₂.", "From 1.43 eV to 2.07 eV, ε₁ is negative for one polarisation and positive for another, and that is the widest of several such stretches. But to count as hyperbolic it has to be larger in size than ε₂ in both, and no such range is 0.05 eV wide. Within that stretch it comes nearest at 1.56 eV, where ε is −5.0 + 40i along a, 9.4 + 44i along b and 2.0 + 34i along c.", "The remaining notes are on the crystal's structure and ground state.", "The magnetic order is undecided, since the lowest states are too close to rank with confidence."]}, "run_times": {"this_property": ["r²SCAN single point with independent-particle optics (6 atoms, 1,188 k-points, 594-point k-mesh for the optics, 109 bands, k·p interpolation between the k-points, spin-polarised): 2.5 min on 4 vCPUs (AMD EPYC)."]}}